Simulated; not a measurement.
{"formula": "Cs2AgYF6", "space_group": "Fm-3m", "property": "electric field gradients and quadrupole couplings", "method": {"name": "r²SCAN", "program": "dft", "known_error": "In our tests on 74 crystals, 83 quadrupole couplings of various elements lay typically 10% from the measured ones, and within 25% four times in five, though small ones can be far off."}, "notes": ["The gradients are for atoms at rest. Vzz is the tensor's principal value of largest size.", "The remaining notes are on the crystal's structure and ground state.", "r²SCAN puts Cu's and Ag's filled d levels too high, so such a compound's gap is typically 1 to 2 eV too narrow, and can close."], "structure": {"cell": {"a": 9.222}, "sites": [["Cs", "8c", 0.25, 0.25, 0.25], ["Ag", "4a", 0, 0, 0], ["Y", "4b", 0.5, 0.5, 0.5], ["F", "24e", 0.2651, 0, 0]], "relaxed_in": "r²SCAN", "starting_structure": "a calculated one from the Materials Project"}, "values": {"sites": {"Cs": {"Vzz_1e21_V_per_m2": 0.0}, "Ag": {"Vzz_1e21_V_per_m2": 0.0}, "Y": {"Vzz_1e21_V_per_m2": 0.0}, "F": {"Vzz_1e21_V_per_m2": 2.53, "asymmetry": 0.0, "Vzz_axis": "along ⟨100⟩ (towards a neighbouring Y)"}}}, "ground_state": {"method": "r²SCAN", "program": "dft", "energy_above_hull_meV_per_atom": 3, "magnetic_order": "none"}, "notes_on_the_results": {"notes": ["Among the atoms of F, Vzz lies along 3 different directions.", "By Löwdin's projections, F's p orbital along the axis of Vzz holds 1.86 electrons, and the two across it 1.89 each on average. These counts move charge from anions to cations, so they compare only between sites with like neighbours, and to about 0.03 electron. In our tests an imbalance of under 0.2 electron followed the gradient poorly."]}, "run_times": {"this_property": ["r²SCAN single point with electric field gradients (10 atoms, 6×6×6 k-mesh): 7 s on 4 vCPUs (Intel Xeon).", "r²SCAN single point (10 atoms, 6×6×6 k-mesh): 8 s on 4 vCPUs (Intel Xeon).", "Together these used 60 vCPU-seconds."]}}